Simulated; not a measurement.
{"formula": "CaIrInSn", "space_group": "Cmc2_1", "property": "orbital make-up of the electronic states", "method": {"name": "r²SCAN, with Löwdin's projections of the states", "program": "our DFT code", "known_error": "In our tests on 61 crystals, our DFT code and VASP agreed within 0.05 eV on a centre and 1 point on a share nine times in ten, but another choice of orbitals often changes a share by 10 to 60% of itself, and typically moves a centre by 0.1 eV, or by 0.3 for an early metal's d and 0.7 for a metal's p."}, "notes": ["Our DFT code projects the states on free atoms' orbitals, made orthogonal by Löwdin's method, and our own script averages over energy, so counts and shares are approximate.", "A shell's centre is the mean energy of the middle 80% of its filled states, over all its element's atoms, and its marks are the means around their 10% and 90% points. Its count includes its share of the bonds, so a formally empty shell has one too.", "Energies are from the Fermi level, and states are counted down to −12 eV, or −17 for In 5s, In 5p, Sn 5s and Sn 5p. A shell may have gaps between its marks, so its centre is a mean and needn't be a level. Weight in a distant band can pull a mark far out, and the centre too.", "Densities of states are of both spins, and are converged to about 5%, except beside narrow peaks and in dips. Those at the Fermi level are averaged over about 0.1 eV, so beside a steep edge they take in its tail.", "The rest of the states lies in shells that aren't named, such as most elements' outer s, or in no orbital, as between the atoms. Most metals' empty p shells aren't projected on, so their neighbours' counts and shares take in part of that weight.", "The empty d shell of Ca is projected on for the shares, and not for the counts.", "The d shell of Ca is wide enough to take in part of the neighbours' states, so its weight at the Fermi level can be too high.", "These states are calculated without spin–orbit coupling, which would split In 5p, Ir 5d and Sn 5p."], "structure": {"cell": {"a": 4.358, "b": 10.683, "c": 7.665}, "sites": [["Ca", "4a", 0, 0.0669, 0], ["Ir", "4a", 0, 0.2135, 0.495], ["In", "4a", 0, 0.3584, 0.1974], ["Sn", "4a", 0, 0.3484, 0.7967]], "relaxed_in": "r²SCAN", "starting_structure": "a calculated one from the Open Quantum Materials Database"}, "values": {"filled_shells": {"Ir 5d": {"electrons_per_atom": 8.3, "centre_eV": -2.39, "lower_mark_eV": -4.1, "upper_mark_eV": -1.1}, "In 5s": {"electrons_per_atom": 1.3, "centre_eV": -5.76, "lower_mark_eV": -8.8, "upper_mark_eV": -1.8}, "In 5p": {"electrons_per_atom": 2.3, "centre_eV": -3.03, "lower_mark_eV": -7.7, "upper_mark_eV": -0.5}, "Sn 5s": {"electrons_per_atom": 1.4, "centre_eV": -7.71, "lower_mark_eV": -9.5, "upper_mark_eV": -3.0}, "Sn 5p": {"electrons_per_atom": 2.9, "centre_eV": -3.2, "lower_mark_eV": -6.3, "upper_mark_eV": -0.6}}, "states_at_the_fermi_level_per_eV_per_atom": 0.41, "mean_states_per_eV_per_atom_in_ranges_from_the_fermi_level": {"−1.5 to 0 eV": 0.57, "−0.3 to 0 eV": 0.44, "0 to 0.3 eV": 0.41, "0 to 1.5 eV": 0.31}, "shares_at_the_fermi_level_percent": {"Ir 5d": 27, "In 5p": 23, "Sn 5p": 21, "Ca 3d": 16, "In 5s": 3, "Sn 5s": 2, "the rest": 9}, "states_at_the_fermi_level_per_eV_per_atom_of_its_element": {"Ca 3d": 0.26, "Ir 5d": 0.43, "In 5s": 0.043, "In 5p": 0.38, "Sn 5s": 0.034, "Sn 5p": 0.34}}, "ground_state": {"method": "r²SCAN", "program": "our DFT code", "energy_above_hull_meV_per_atom": 0, "magnetic_order": "none"}, "notes_on_the_results": {"notes": ["Within 1.5 eV of the Fermi level the density of states, per eV and atom and averaged over about 0.1 eV, is highest (0.74) at −1.40 eV. Within 1.5 eV of the Fermi level it is lowest (0.18) at +1.15 eV."]}, "run_times": {"this_property": ["Our DFT code, r²SCAN single point with density of states, 2 runs (8 atoms, 405 k-points, 2,304-point k-mesh for the density of states): 51 to 63 s each on 16 vCPUs (AMD EPYC).", "Of these, the runs added for the analysis of the shells (methods run: r²SCAN) used 14 vCPU-minutes.", "Of these, the runs added for the analysis of the Fermi level (methods run: r²SCAN) used 17 vCPU-minutes.", "A calculation may also rest on runs that weren't added for it."]}}